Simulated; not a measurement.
{"formula": "Ca3Ga2As4", "space_group": "C2/c", "property": "refractive index and optical absorption", "method": {"name": "r²SCAN by independent particles, moved to HSE06's gap, without excitons, local fields, phonons or spin–orbit coupling", "program": "dft", "known_error": "In our tests on 54 crystals with direct gaps over 1.2 eV, it missed the refractive index measured below the gap by 3% on average, while Abbe numbers were about a quarter too high, and absorption near the edge was often only half the measured."}, "notes": ["The onsets share the error of HSE06's gap. In our tests on 150 semiconductors to which it gave 1 to 4 eV, HSE06 missed the measured gap by 0.3 eV on average, and was up to about 1 eV too narrow in ionic ones.", "Coordinates of k are in the reciprocal axes of the conventional cell."], "caution": "Some of these results are doubtful; see the notes after them.", "structure": {"cell": {"a": 12.973, "b": 10.153, "c": 6.635, "beta": 91.48}, "sites": [["Ca", "4e", 0, 0.1007, 0.25], ["Ca", "8f", 0.1226, 0.3742, 0.98], ["Ga", "8f", 0.2028, 0.1213, 0.5912], ["As", "8f", 0.112, 0.3291, 0.4789], ["As", "8f", 0.1522, 0.0902, 0.9397]], "relaxed_in": "r²SCAN", "starting_structure": "a guess, made by putting other elements into another crystal's structure, and relaxing or resizing it with learned potentials"}, "values": {"refractive_index_at_long_wavelengths": 3.1, "electronic_permittivity": 9.6, "refractive_index_at_589_nm": 3.73, "refractive_index_at_589_nm_by_polarisation": {"at 40° from c": 3.58, "at 38° from a": 3.78, "along b": 3.84}, "birefringence_at_long_wavelengths": 0.211, "birefringence_at_589_nm": 0.266, "abbe_number": null, "onset_of_direct_absorption_at_1_per_μm_eV": 1.95, "onset_above_band_gap_eV": 0.73, "onset_of_direct_absorption_at_10_per_μm_eV": 2.43, "direct_absorption_at_589_nm_per_μm": 1.9, "efficiency_of_an_ideal_solar_cell_0.5_μm_thick_by_direct_absorption_percent": 17.4}, "ground_state": {"method": "r²SCAN", "program": "dft", "energy_above_hull_meV_per_atom": 11, "magnetic_order": "none"}, "notes_on_the_results": {"notes": ["Every transition is moved up by 0.27 eV, which makes the least direct gap 1.36 eV, as in HSE06. The band gap in HSE06 is 1.23 eV, and without phonons nothing is absorbed between the two.", "The transition across r²SCAN's least direct gap, at a point near k = (0.2, 0, −0.02), is weak: its Kane energy 2|p|²/m is 0.24 eV, as a mean over polarisations. The first transition at that point whose mean Kane energy is 1 eV or more lies 0.58 eV higher.", "Direct absorption that is under 1 per μm, but can still matter in a thick piece, begins at the least direct gap of 1.36 eV.", "Some polarisation reaches 1 per μm at 1.60 eV, and at 2.12 eV all of them do, a spread of 0.52 eV. The first polarisation lies at 14° from c and the last at 19° from a, 83° apart.", "Up to 8 eV, the mean ε₂, smoothed by 0.1 eV, has a peak of 15 at 4.2 eV.", "Light of 589 nm lies above the direct gap, so the index there is the real part of a complex one, which we haven't tested and which can change fast with the wavelength. The mean index rises by 0.5618 from 656 to 486 nm, for an Abbe number of 4.9, which doesn't count, since the crystal absorbs at or near those wavelengths.", "Sunlight (AM1.5G) offers 38.7 mA/cm² above the band gap of 1.23 eV, of which a film 500 nm thick on a mirror, with no reflection at its front, absorbs 20.7 by direct transitions. With only the radiative loss of a perfect absorber with that gap, a film's efficiency would be 17.4%.", "The remaining notes are on the crystal's structure and ground state.", "The crystal lies 11 meV per atom above another structure of this formula, one built by analogy with a form of Ca₃In₂As₄, in space group Pnnm.", "At its size, the gap in r²SCAN is typically 20 to 40% too narrow, by our tests, and can be under half the real one."]}, "run_times": {"this_property": ["HSE06 single point with band energies (18 atoms, 36 k-points, bands at 6 k-points): 45 s on 32 vCPUs (AMD EPYC).", "r²SCAN single point with independent-particle optics (18 atoms, 48 k-points, 12-point k-mesh for the optics, 226 bands, k·p interpolation between the k-points): 2.8 min on 4 vCPUs (AMD EPYC).", "r²SCAN single point with independent-particle optics (18 atoms, 48 k-points, 1 k-point for the optics, 57 empty bands): 45 s on 4 vCPUs (AMD EPYC).", "Together these used 38 vCPU-minutes."]}}